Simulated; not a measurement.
{"formula": "Ca2La3Si3O13", "space_group": "P6_3/m", "property": "relaxed structure and formation energy", "method": {"name": "r²SCAN", "program": "dft", "known_error": "On oxides and halides in our tests, it missed measured formation enthalpies by 0.07 eV per atom and volumes by 1% on average. Its competing phases and elements may have used any of our builds. Put on one zero, their energies agreed within 0.13 meV per atom in nine of ten, but about one magnetic run in fifty ended in another state."}, "notes": ["A learned potential took the relaxation's first steps, and DFT finished it. No distortion of lower symmetry was looked for, except any that an order of spins or orbitals brings, so the crystal may be unstable against one.", "The hull is built from a list of measured and predicted phases of these elements, in the same method. Most of those were relaxed by a learned potential and then loosely by DFT, which in a few left the potential's cell as it was.", "A label such as O1 counts that element's sites, in the structure's order.", "Our list of phases has no other structure of this formula, so none was compared.", "The relaxed crystal is itself among the listed phases, one from the Materials Project.", "Where the moments lie on non-metals, the gap in r²SCAN can be far narrower than a hybrid functional's.", "r²SCAN can choose the wrong magnetic order, or give one to a crystal that really has none."], "caution": "Some of these results are doubtful; see the notes after them.", "structure": {"cell": {"a": 9.677, "c": 7.103}, "sites": [["Ca", "4f", "1/3", "2/3", 0.0023], ["La", "6h", 0.0144, 0.2669, 0.25], ["Si", "6h", 0.4008, 0.3701, 0.25], ["O", "2a", 0, 0, 0.25], ["O", "6h", 0.1598, 0.6674, 0.25], ["O", "6h", 0.5374, 0.1321, 0.25], ["O", "12i", 0.0876, 0.336, 0.5699]], "relaxed_in": "r²SCAN", "before_relaxation": {"source": "a calculated one from the Alexandria database", "space_group": "P6_3/m", "cell": {"a": 9.737, "c": 7.119}, "sites": [["Ca", "4f", "1/3", "2/3", 0.0036], ["La", "6h", 0.0104, 0.2496, 0.25], ["Si", "6h", 0.4017, 0.3736, 0.25], ["O", "2a", 0, 0, 0.25], ["O", "6h", 0.1639, 0.6739, 0.25], ["O", "6h", 0.5321, 0.1282, 0.25], ["O", "12i", 0.0862, 0.3375, 0.5684]]}}, "values": {"formation_energy_eV_per_atom": -3.37, "energy_above_hull_meV_per_atom": 57, "cohesive_energy_eV_per_atom": 6.56, "band_gap_eV": 0.31, "gap_is_direct": false, "least_direct_gap_eV": 0.33, "density_g_per_cm3": 4.55, "volume_Å3_per_atom": 13.72, "magnetic_order": "ferromagnetic", "kind_of_order_is_decided_in_this_method": false, "net_moment_μB_per_formula_unit": 1.0, "dimensions_of_bonding": 3, "is_polar": false, "nearest_neighbours_Å": {"Si–O": 1.62, "La–O": 2.37, "Ca–O": 2.43}, "neighbours": {"Ca": "9 O (3 at 2.43, 3 at 2.48 and 3 at 2.92 Å)", "La": "7 O at 2.37 to 2.74 Å [distorted LaO₇ pentagonal bipyramid; 3 more O at 3.40 to 3.45 Å]", "Si": "4 O (1 at 1.62, 1 at 1.63 and 2 at 1.64 Å) [SiO₄ tetrahedron, angles 103 to 112°]", "O1": "3 La at 2.52 Å", "O2": "1 Si at 1.62 Å, 2 Ca at 2.43 Å and 1 La at 2.74 Å", "O3": "1 Si at 1.63 Å, 1 La at 2.39 Å and 2 Ca at 2.48 Å", "O4": "1 Si at 1.64 Å, 2 La at 2.37 and 2.59 Å and 1 Ca at 2.92 Å"}, "shortest_distances_of_other_pairs_Å": {"La–Si": 3.25, "Ca–Si": 3.3, "Ca–Ca": 3.52, "Ca–La": 3.96}, "lowest_mixture_of_other_formulas": [{"formula": "CaLa4Si3O13", "space_group": "P6_3", "share_of_atoms": 0.75, "formation_energy_eV_per_atom": -3.569, "structure_is_from": "the Materials Project"}, {"formula": "Ca8Si5O18", "space_group": "Pbcn", "share_of_atoms": 0.184, "formation_energy_eV_per_atom": -3.312, "structure_is_from": "the Materials Project"}, {"formula": "Ca2SiO4", "space_group": "Pnma", "share_of_atoms": 0.042, "formation_energy_eV_per_atom": -3.327, "structure_is_from": "the Materials Project"}, {"formula": "O2", "space_group": "C2/m", "share_of_atoms": 0.024, "formation_energy_eV_per_atom": -0.028, "structure_is_from": "the Materials Project"}], "energy_above_that_mixture_meV_per_atom": 57}, "notes_on_the_results": {"notes": ["Through its 9 O, Ca shares faces with 2 Ca, edges with 6 La and 3 Si, and corners with 3 Si. Through its 7 O, La shares edges with 4 Ca and 1 Si, and corners with 6 La and 4 Si. Through its 4 O, Si shares edges with 2 Ca and 1 La, and corners with 2 Ca and 4 La.", "The formation energy is relative to fcc Ca, double hcp La, diamond Si and O₂ molecules.", "The magnetic order is undecided, since the lowest states are too close to rank with confidence.", "The band gap is indirect, from a point near k = (0.25, 0, 0) to K. At their nearest, the two edges' k-points lie 0.29 Å⁻¹ apart. Both edges of the gap belong to the minority spin. The least direct gap within one spin lies at a point near k = (0.33, 0.06, 0). Here k is in the reciprocal axes of the conventional cell."]}, "run_times": {"relaxation_and_ground_state": ["The learned potential PET-MAD, first guess at the structure, which DFT may not use (42 atoms): 14 s on 4 vCPUs (AMD EPYC).", "r²SCAN single point, 13 runs: from 13 s (42 atoms, 36 k-points, spin-polarised, light settings) to 2.6 min (84 atoms, 32 k-points, spin-polarised, light settings) on 16 vCPUs (AMD EPYC), summing to 8.0 min.", "r²SCAN single point (42 atoms, 36 k-points, light settings): 30 s on 4 vCPUs (AMD EPYC).", "r²SCAN relaxation, 3 runs (42 atoms): from 18 s (36 k-points, 6 steps) to 71 s (96 k-points, spin-polarised, 9 steps) on 16 vCPUs, summing to 1.9 min.", "r²SCAN single point with band energies, 2 runs (42 atoms, 96 k-points, spin-polarised): 47 s (bands at 42 k-points) and 53 s (bands at 33 k-points) on 16 vCPUs (AMD EPYC).", "Together these used 3.1 vCPU-hours."]}}